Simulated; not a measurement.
{"formula": "Sc3IrIn3Si2", "space_group": "P-62m", "property": "electric field gradients and quadrupole couplings", "method": {"name": "r²SCAN", "program": "dft", "known_error": "These runs use's own PAW data, which differ from the ground state's."}, "notes": ["The gradients are for atoms at rest. Vzz is the tensor's principal value of largest size. A coupling is the size of eQVzz/h, for the isotope's tabulated quadrupole moment Q (Stone, IAEA, INDC(NDS)-0833, 2021).", "Spin–orbit coupling is left out, which can move the gradients at and beside Ir and In. In our tests it moved some heavy elements' by next to nothing, and Bi's in Bi₂Se₃ by over half."], "caution": "Some of these results are doubtful; see the notes after them.", "structure": {"cell": {"a": 7.002, "c": 4.139}, "sites": [["Sc", "3f", 0.4031, 0, 0], ["Ir", "1a", 0, 0, 0], ["In", "3g", 0.7458, 0, 0.5], ["Si", "2d", "1/3", "2/3", 0.5]], "relaxed_in": "r²SCAN", "starting_structure": "a guess, made by putting other elements into a known structure and scaling its cell"}, "values": {"sites": {"Sc": {"Vzz_1e21_V_per_m2": -1.68, "asymmetry": 0.62, "isotope": "45Sc", "quadrupole_coupling_size_MHz": 8.95, "highest_NQR_line_MHz": 1.84}, "Ir": {"Vzz_1e21_V_per_m2": 5.1, "asymmetry": 0.0, "Vzz_axis": "along c", "isotope": "191Ir", "quadrupole_coupling_size_MHz": 101, "highest_NQR_line_MHz": 50.3}, "In": {"Vzz_1e21_V_per_m2": -12.8, "asymmetry": 0.49, "isotope": "115In", "quadrupole_coupling_size_MHz": 240, "highest_NQR_line_MHz": 39.2}, "Si": {"Vzz_1e21_V_per_m2": -2.37, "asymmetry": 0.0}}}, "ground_state": {"method": "r²SCAN", "program": "dft", "energy_above_hull_meV_per_atom": 150, "magnetic_order": "none"}, "notes_on_the_results": {"notes": ["By Löwdin's projections in the DFT code, Ir's d orbitals hold 8.18 electrons, and dxy + dx²−y² − (dxz + dyz)/2 − dz² is +0.07, with z along the axis of Vzz. These counts move charge from anions to cations, so they compare only between sites with like neighbours, and to about 0.03 electron. A positive imbalance makes Vzz more positive, but uneven p orbitals, which aren't counted, often outweigh it.", "The gradient at Ir is less sure than the known error says.", "At Sc, In and Si, a coarser mesh of k-points may change the gradient by up to a quarter, or by 0.04 × 10²¹ V/m² where it is small."]}, "run_times": {"this_property": ["r²SCAN single point with electric field gradients (9 atoms, 2,880 k-points): 2.7 min on 4 vCPUs (Intel Xeon).", "r²SCAN single point with electric field gradients on a coarser k-mesh as a check (9 atoms, 1,215 k-points): 40 s on 4 vCPUs (Intel Xeon).", "r²SCAN single point (9 atoms, 588 k-points): 24 s on 4 vCPUs (AMD EPYC).", "Together these used 15 vCPU-minutes."]}}